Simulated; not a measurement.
{"formula": "Ti3Pd2Cu", "space_group": "Cmmm", "property": "plasma frequency and Fermi velocity", "method": {"name": "r²SCAN", "program": "The DFT code and BoltzTraP2 26.3.1", "known_error": "In our tests on 28 metals, its plasma frequencies missed the measured ones by 13% in the median and were mostly too high, most of all in the magnets Fe and FeSn, at 1.7 and 2.6 times the measured."}, "notes": ["BoltzTraP2 interpolated the bands from 10080 irreducible k-points. The sums over the Fermi surface are at 300 K, without spin–orbit coupling. The plasma frequency is Drude's, unscreened. All electrons are taken to have one mean free path λ, which isn't calculated. Correlations that make electrons heavier are left out.", "These are the figures of the magnetic order that is given, and can change much with that order.", "The remaining notes are on the crystal's structure and ground state.", "r²SCAN can give a metal moments that are too large, or that the real one lacks, and can choose the wrong order."], "values": {"plasma_frequency_eV": 4.5, "rms_fermi_velocity_1e5_m_per_s": 3.85, "resistivity_times_mean_free_path_1e-16_ohm_m2": 9.88, "lowest_plasma_frequency_eV": 4.28, "highest_plasma_frequency_eV": 4.83, "resistivity_times_mean_free_path_along_best_axis_1e-16_ohm_m2": 9.11, "resistivity_times_mean_free_path_along_worst_axis_1e-16_ohm_m2": 10.7}, "structure": {"cell": {"a": 3.923, "b": 11.841, "c": 3.876}, "sites": [["Ti", "2a", 0, 0, 0], ["Ti", "4i", 0, 0.336, 0], ["Pd", "4j", 0, 0.1638, 0.5], ["Cu", "2c", 0.5, 0, 0.5]], "relaxed_in": "r²SCAN", "starting_structure": "a calculated one from the Alexandria database"}, "ground_state": {"method": "r²SCAN", "program": "dft", "energy_above_hull_meV_per_atom": 66, "magnetic_order": "antiferromagnetic"}, "notes_on_the_results": {"notes": ["The plasma frequency is 4.83 eV along c, 4.37 along a and 4.28 along b, with a root mean square of 4.50. On their own k-mesh, these sums have 0.78 states per eV and atom at the Fermi level.", "The resistivity times λ is 9.11 × 10⁻¹⁶ Ω m² along c, 9.96 along a and 10.7 along b, with a harmonic mean of 9.88."]}, "run_times": {"this_property": ["r²SCAN single point with band energies, 45 runs (12 atoms, 768 k-points, spin-polarised): from 36 s (bands at 434 k-points) to 2.3 min (bands at 420 k-points) on 16 vCPUs, summing to 46 min.", "BoltzTraP2, band interpolation and Boltzmann transport, 4 runs (12 atoms, 22 bands): from 6 s (81 irreducible k-points) to 19 s (1,326 irreducible k-points) on 4 vCPUs (AMD EPYC), summing to 40 s.", "BoltzTraP2, band interpolation and Boltzmann transport, 2 runs (12 atoms, 22 bands): 54 s (3,474 irreducible k-points) and 6.1 min (10,080 irreducible k-points) on 32 vCPUs.", "Together these used 16 vCPU-hours."]}}